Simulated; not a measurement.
{"formula": "CaNi6Sb4", "space_group": "P-6m2", "property": "relaxed structure and formation energy", "method": {"name": "r²SCAN", "program": "dft", "known_error": "On compounds other than oxides and halides in our tests, it missed measured formation enthalpies by 0.06 eV per atom and volumes by 1.6% on average. Its competing phases and elements may have used any of our builds. Put on one zero, their energies agreed within 0.13 meV per atom in nine of ten, but about one magnetic run in fifty ended in another state."}, "notes": ["A learned potential took the relaxation's first steps, and DFT finished it. No distortion of lower symmetry was looked for, except any that an order of spins or orbitals brings, so the crystal may be unstable against one.", "The values with spin–orbit coupling rest on a further run, with no atom moved. All the others leave it out.", "The hull is built from a list of measured and predicted phases of these elements, in the same method. Most of those were relaxed by a learned potential and then loosely by DFT, which in a few left the potential's cell as it was.", "In our tests the cohesive energies of 22 transition metals missed by 0.4 eV per atom on average, and a compound carries its elements' errors in proportion.", "The states at the Fermi level are averaged over about 0.1 eV.", "A label such as Ni1 counts that element's sites, in the structure's order.", "The formation energy is relative to fcc Ca, ferromagnetic fcc Ni and rhombohedral Sb.", "Our list of phases has no other structure of this formula, so none was compared."], "values": {"formation_energy_eV_per_atom": -0.251, "energy_above_hull_meV_per_atom": 92, "cohesive_energy_eV_per_atom": 3.9, "band_gap_eV": 0.0, "states_at_fermi_level_per_eV_per_atom": 0.46, "unenhanced_sommerfeld_coefficient_mJ_per_K2_per_mol_of_atoms": 1.08, "density_g_per_cm3": 8.07, "volume_Å3_per_atom": 16.44, "magnetic_order": "none", "formation_energy_with_spin_orbit_eV_per_atom": -0.248, "band_gap_with_spin_orbit_eV": 0.0, "states_at_fermi_level_with_spin_orbit_per_eV_per_atom": 0.46, "dimensions_of_bonding": 3, "is_polar": false, "nearest_neighbours_Å": {"Ni–Sb": 2.48, "Ca–Sb": 3.07}, "neighbours": {"Ca": "6 Sb at 3.07 Å and 6 Ni at 3.29 Å", "Ni1": "5 Sb (1 at 2.63 and 4 at 2.64 Å) and 6 Ni (2 at 2.67 and 4 at 3.04 Å)", "Ni2": "4 Sb (2 at 2.48 and 2 at 2.54 Å), 6 Ni (2 at 2.69 and 4 at 3.04 Å) and 2 Ca at 3.29 Å", "Sb1": "9 Ni (6 at 2.54 and 3 at 2.63 Å)", "Sb2": "6 Ni (2 at 2.48 and 4 at 2.64 Å), 2 Ca at 3.07 Å and 2 Sb at 3.19 Å"}, "lowest_mixture_of_other_formulas": [{"formula": "NiSb", "space_group": "P6_3/mmc", "share_of_atoms": 0.591, "formation_energy_eV_per_atom": -0.255, "structure_is_from": "the Materials Project"}, {"formula": "Ni", "share_of_atoms": 0.25}, {"formula": "Ca4Sb3", "space_group": "Pbam", "share_of_atoms": 0.159, "formation_energy_eV_per_atom": -1.208, "structure_is_by_analogy": true}], "energy_above_that_mixture_meV_per_atom": 92}, "structure": {"cell": {"a": 7.216, "c": 4.01}, "sites": [["Ca", "1a", 0, 0, 0], ["Ni", "3j", 0.5434, 0.4566, 0], ["Ni", "3k", 0.2091, 0.7909, 0.5], ["Sb", "1c", "1/3", "2/3", 0], ["Sb", "3k", 0.8138, 0.1862, 0.5]], "relaxed_in": "r²SCAN", "before_relaxation": {"source": "a calculated one from the Alexandria database", "space_group": "P-6m2", "cell": {"a": 7.271, "c": 4.047}, "sites": [["Ca", "1a", 0, 0, 0], ["Ni", "3j", 0.5429, 0.4571, 0], ["Ni", "3k", 0.209, 0.791, 0.5], ["Sb", "1c", "1/3", "2/3", 0], ["Sb", "3k", 0.8137, 0.1863, 0.5]]}}, "notes_on_the_results": {"notes": ["No lower state came from starting with parallel spins."]}, "run_times": {"relaxation_and_ground_state": ["The learned potential PET-OMat, first guess at the structure, which DFT may not use (11 atoms): 15 s on 4 vCPUs (AMD EPYC).", "r²SCAN single point, 5 runs (11 atoms): from 12 s (225 k-points, light settings) to 32 s (588 k-points) on 4 vCPUs (Intel Xeon), summing to 2.0 min.", "r²SCAN relaxation (11 atoms, 225 k-points, 5 steps): 34 s on 4 vCPUs (Intel Xeon).", "r²SCAN relaxation (11 atoms, 588 k-points, 4 steps): 20 s on 16 vCPUs (AMD EPYC).", "r²SCAN single point with band energies (11 atoms, 360 k-points, bands at 120 k-points): 25 s on 16 vCPUs (Intel Xeon).", "r²SCAN single point with density of states (11 atoms, 112 k-points, 896-point k-mesh for the density of states): 31 s on 4 vCPUs (Intel Xeon).", "r²SCAN+SOC single point with density of states (11 atoms, 112 k-points, 896-point k-mesh for the density of states): 21 s on 16 vCPUs (AMD EPYC).", "Together these used 31 vCPU-minutes."]}}